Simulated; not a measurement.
{"formula": "U3O7S", "space_group": "Pm", "property": "band gap", "method": {"name": "HSE06, without phonons or spin–orbit coupling", "program": "dft", "known_error": "We have no test on such magnets, and in our tests on four magnetic dioxides of actinides HSE06 missed the measured gap by 0.3 eV on average."}, "notes": ["Whether the gap is direct is judged in the zone of the magnetic cell, which is twice as large as the crystal's primitive cell and folds its bands.", "Spin–orbit coupling, which is left out, splits a partly filled f shell, and may change this gap markedly.", "The remaining notes are on the crystal's structure and ground state.", "The ground state's moments on uranium are the spins alone, without the orbital moments that spin–orbit coupling brings. The real moments on uranium, and their order, may be quite different, or they may vanish.", "r²SCAN+U can choose the wrong magnetic order, or give one to a crystal that really has none.", "With a U, an order of the f orbitals can distort a crystal far more than it really does."], "values": {"band_gap_eV": 2.24, "gap_type": "indirect, but nearly direct", "least_direct_gap_eV": 2.26, "band_gap_with_spin_orbit_eV": null, "sizes_of_the_largest_moments_within_atomic_spheres_μB": {"U": 0.88}}, "structure": {"cell": {"a": 6.841, "b": 4.13, "c": 7.098, "beta": 116.66}, "sites": [["U", "1a", 0, 0, 0], ["U", "1a", 0.2972, 0, 0.5912], ["U", "1a", 0.595, 0, 0.1939], ["O", "1a", 0.2354, 0, 0.8698], ["O", "1a", 0.3064, 0, 0.2751], ["O", "1a", 0.6215, 0, 0.923], ["O", "1a", 0.9451, 0, 0.3101], ["O", "1b", 0.2959, 0.5, 0.5898], ["O", "1b", 0.5816, 0.5, 0.188], ["O", "1b", 0.9947, 0.5, 0.0041], ["S", "1a", 0.7196, 0, 0.5897]], "relaxed_in": "r²SCAN+U (U = 1 eV on uranium)", "starting_structure": "a calculated one, made by putting other elements into a structure from the Materials Project or the Crystallography Open Database and relaxing it with the learned potential PET-OMat"}, "ground_state": {"method": "r²SCAN+U", "program": "dft", "energy_above_hull_meV_per_atom": 155, "band_gap_eV": 1.2, "band_gap_with_spin_orbit_eV": 0.82, "magnetic_order": "antiferromagnetic"}, "notes_on_the_results": {"notes": ["HSE06 with spin–orbit coupling isn't set up here for magnets. The change that the coupling makes in r²SCAN+U would leave a gap of 1.86 eV, but what it does to this partly filled shell there needn't hold in HSE06.", "The remaining notes are on the crystal's structure and ground state.", "The crystal's relaxation began in space group Amm2 with 11 atoms in the primitive cell, and didn't keep that symmetry."]}, "run_times": {"this_property": ["HSE06 single point with band energies, 2 runs (22 atoms, 3×3×3 k-mesh, bands at 6 k-points, spin-polarised): 8.5 to 10 min each on 16 vCPUs (AMD EPYC).", "PBEsol+U single point, 2 runs (22 atoms, 9 k-points, spin-polarised): 32 to 51 s each on 4 vCPUs (Intel Xeon).", "PBEsol+U search for the lowest filling of the orbitals (22 atoms, 9 k-points, spin-polarised, light settings): 3.0 min on 4 vCPUs (Intel Xeon).", "Together these used 5.3 vCPU-hours."]}}